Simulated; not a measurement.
{"material": "amorphous Ga₃₉Al₃₁Zn₃₀ oxide", "family": "amorphous oxide semiconductors", "design": {"base": "Zn", "second": "Ga", "second_percent": 39, "third": "Al", "third_percent": 31, "fourth": null, "fourth_percent": 0}, "nominal_atomic_percent": {"Al": 13.19, "Ga": 16.6, "O": 57.45, "Zn": 12.77}, "method": "One cell of this glass, which learned potentials quenched from the melt and DFT then relaxed. One cell's values scatter about the glass's. Springs kept the hot anions from pairing. So fast a quench leaves more disorder than a real glass has, and the composition may really crystallise or unmix. VASP then calculated the cells in r²SCAN+rVV10 at one k-point, without spin. A cell counts as relaxed if no force is over 0.15 eV/Å. A learned potential proposes how the ions follow a strain or a field, and directions in which it slides are pinned. That can leave one cell's modulus a fifth too high. The moduli are Voigt's averages, an upper bound. Neighbours are counted within 1.32 times the cation's usual distance to its three nearest anions, and their means are over the cations. The mean bond length averages each kind of bond's median. The formation energy is from the elements' crystals and molecules, whose runs had their own cutoff and k-meshes, with no correction. The electrons' responses are plain r²SCAN's. The spectrum is of independent electrons on a finer mesh, with the empty bands raised by HSE06's shift. Tauc's line is fitted where α is 30,000 to 200,000 per cm, and no gap is given where it ends well below the cells' lowest transitions. The index is at 633 nm, from ε∞ in a finite field, with that spectrum's dispersion.", "check_against_measurements": {"summary": "Against measurements on dense films and bulk glasses of oxides and oxynitrides, this method's mean error, and its root-mean-square error in a change, were: density 1% low and 5% (45 cases); Young's modulus 18% low and 21% (29 cases); index 1% high and 3% (34 cases); dielectric constant κ 3% low and 37% (76 cases); Tauc gap 13% low and 23% (31 cases, and 1 with no value). Over amorphous materials of all sorts, they were 1% high and 2% for 50 bond lengths, and 1% high and 13% for 53 coordination numbers. No formation energy or thermal conductivity was compared.", "properties": {"density": {"bar": "met", "least_change_taken_as_resolved": "12%"}, "Young's modulus": {"bar": "missed, with an error in a change of 21% (23% among films), against a bar of 11% and 64% for predicting no change", "least_change_taken_as_resolved": "26%"}, "refractive index": {"bar": "missed, with an error in a change of 4.1% among films, against a bar of 3.5% and 19% for predicting no change", "least_change_taken_as_resolved": "7%"}, "dielectric constant κ": {"bar": "missed, with an error in a change of 37% (45% among films), against a bar of 15% and 90% for predicting no change", "least_change_taken_as_resolved": "57%"}, "mean bond length": {"bar": "missed, with an error in a change of 2.7% among films, against a bar of 2% and 22% for predicting no change", "least_change_taken_as_resolved": "4%"}, "mean coordination number": {"bar": "missed, with an error in a change of 13% (15% among films), against a bar of 10% and 69% for predicting no change", "least_change_taken_as_resolved": "17%"}}}, "atoms_in_the_cell": {"Al": 13, "Ga": 17, "O": 57, "Zn": 12}, "density_g_per_cm3": 4.718, "youngs_modulus_gpa": 103.404, "mean_coordination": 4.429, "mean_bond_length_angstrom": 1.882, "formation_energy_ev_per_atom": -2.311, "bulk_modulus_gpa": 90.772, "shear_modulus_gpa": 39.463, "failures": [], "structure_from_the_learned_potential": {"cubic_cell_side_angstrom": 10.45, "positions_angstrom": {"Al": [[9.181, 9.478, 0.515], [5.62, 5.041, 8.987], [5.718, 2.626, 0.233], [10.248, 0.848, 6.092], [1.135, 2.753, 1.16], [4.128, 8.119, 1.492], [6.184, 0.976, 2.788], [2.438, 10.036, 7.702], [4.868, 2.029, 8.012], [6.443, 8.252, 9.71], [7.915, 5.473, 10.378], [1.293, 2.137, 4.208], [9.098, 3.882, 5.413]], "Ga": [[4.71, 9.049, 4.007], [8.076, 5.864, 7.664], [3.921, 2.908, 2.402], [2.956, 4.491, 9.452], [0.222, 1.222, 9.192], [4.133, 1.485, 5.393], [6.027, 4.203, 5.799], [10.155, 6.786, 3.897], [1.916, 9.346, 4.547], [3.933, 6.097, 4.356], [3.349, 7.782, 9.24], [9.722, 8.12, 6.39], [2.166, 5.574, 1.884], [0.115, 7.388, 9.301], [7.373, 1.293, 5.585], [2.036, 7.113, 6.636], [5.443, 9.291, 6.887]], "O": [[9.099, 5.172, 4.259], [0.374, 6.785, 5.724], [9.334, 5.845, 9.307], [0.851, 0.685, 7.547], [7.627, 8.662, 0.471], [5.754, 5.496, 4.497], [3.169, 5.802, 6.027], [8.109, 7.183, 6.466], [5.364, 7.174, 2.376], [8.456, 7.788, 3.616], [10.266, 2.576, 5.188], [5.771, 0.67, 6.288], [2.065, 2.446, 2.638], [1.418, 1.43, 0.085], [2.613, 2.566, 5.229], [0.631, 8.458, 3.523], [4.527, 3.472, 9.152], [1.964, 4.244, 0.554], [3.288, 4.853, 3.152], [4.767, 3.067, 6.491], [3.875, 8.559, 7.533], [6.212, 1.663, 9.092], [1.701, 6.884, 8.504], [6.679, 9.139, 8.229], [3.559, 10.261, 4.79], [3.591, 0.937, 7.548], [6.891, 1.815, 1.403], [5.125, 3.961, 1.405], [2.758, 7.047, 0.974], [5.714, 9.719, 2.617], [10.013, 2.995, 1.883], [4.086, 5.95, 9.214], [3.035, 9.474, 1.899], [9.48, 10.365, 1.962], [1.854, 4.001, 8.11], [0.877, 0.482, 4.598], [7.848, 5.625, 1.627], [3.304, 7.793, 4.027], [7.626, 0.773, 3.868], [6.372, 5.099, 7.365], [1.672, 8.934, 6.391], [8.604, 1.279, 7.003], [10.409, 8.213, 0.446], [9.727, 2.805, 9.359], [9.169, 0.237, 9.694], [9.143, 4.494, 7.039], [4.283, 1.677, 0.92], [2.365, 9.46, 9.406], [0.47, 5.884, 2.454], [6.955, 4.063, 9.872], [7.448, 3.167, 5.314], [9.698, 8.492, 8.168], [4.985, 1.994, 3.698], [9.322, 9.755, 5.692], [5.829, 8.426, 5.31], [6.787, 6.511, 9.416], [4.819, 8.401, 10.327]], "Zn": [[7.112, 7.024, 4.846], [7.975, 2.318, 8.851], [3.036, 0.291, 0.396], [9.237, 9.694, 3.726], [9.328, 4.672, 2.392], [7.086, 8.168, 2.264], [6.009, 5.334, 2.314], [2.786, 3.95, 6.466], [1.375, 8.499, 1.698], [8.375, 9.996, 8.039], [8.722, 1.641, 1.779], [0.022, 4.248, 8.381]]}}, "structure_relaxed_by_dft": {"cubic_cell_side_angstrom": 10.439, "positions_angstrom": {"Al": [[9.164, 9.473, 0.501], [5.618, 5.026, 8.967], [5.722, 2.626, 0.22], [10.242, 0.867, 6.091], [1.121, 2.749, 1.164], [4.119, 8.095, 1.455], [6.191, 0.987, 2.779], [2.407, 10.032, 7.709], [4.863, 2.007, 8.011], [6.442, 8.244, 9.682], [7.908, 5.462, 10.373], [1.288, 2.149, 4.203], [9.086, 3.89, 5.424]], "Ga": [[4.683, 9.028, 3.962], [8.057, 5.892, 7.665], [3.916, 2.905, 2.386], [2.953, 4.473, 9.439], [0.211, 1.227, 9.198], [4.141, 1.483, 5.375], [6.016, 4.195, 5.787], [10.148, 6.783, 3.907], [1.903, 9.344, 4.557], [3.938, 6.095, 4.348], [3.329, 7.751, 9.243], [9.779, 8.123, 6.392], [2.163, 5.57, 1.872], [0.121, 7.369, 9.31], [7.377, 1.295, 5.575], [2.11, 7.134, 6.633], [5.396, 9.267, 6.854]], "O": [[9.086, 5.179, 4.268], [0.428, 6.767, 5.716], [9.336, 5.835, 9.325], [0.854, 0.699, 7.549], [7.614, 8.654, 0.461], [5.758, 5.48, 4.464], [3.212, 5.78, 6.035], [8.138, 7.195, 6.445], [5.325, 7.18, 2.392], [8.445, 7.783, 3.605], [10.264, 2.594, 5.199], [5.773, 0.648, 6.256], [2.062, 2.442, 2.634], [1.411, 1.412, 0.107], [2.617, 2.564, 5.218], [0.608, 8.47, 3.53], [4.529, 3.455, 9.136], [1.95, 4.232, 0.551], [3.285, 4.847, 3.144], [4.772, 3.04, 6.494], [3.821, 8.491, 7.496], [6.215, 1.653, 9.078], [1.703, 6.857, 8.498], [6.644, 9.12, 8.195], [3.555, 10.249, 4.788], [3.603, 0.894, 7.549], [6.887, 1.832, 1.397], [5.111, 3.97, 1.379], [2.745, 7.043, 0.934], [5.737, 9.723, 2.618], [10.005, 2.997, 1.916], [4.093, 5.932, 9.213], [3.057, 9.449, 1.917], [9.478, 10.346, 1.951], [1.846, 3.961, 8.104], [0.873, 0.498, 4.603], [7.824, 5.628, 1.631], [3.252, 7.783, 4.065], [7.65, 0.796, 3.843], [6.35, 5.116, 7.34], [1.624, 8.947, 6.406], [8.602, 1.297, 7.005], [10.4, 8.216, 0.456], [9.72, 2.82, 9.383], [9.137, 0.237, 9.665], [9.111, 4.492, 7.054], [4.283, 1.673, 0.907], [2.364, 9.446, 9.408], [0.47, 5.891, 2.45], [6.95, 4.055, 9.853], [7.447, 3.168, 5.298], [9.689, 8.476, 8.176], [4.996, 2.002, 3.687], [9.31, 9.761, 5.704], [5.788, 8.384, 5.284], [6.794, 6.504, 9.391], [4.821, 8.388, 10.3]], "Zn": [[7.112, 7.023, 4.848], [7.981, 2.311, 8.835], [3.042, 0.285, 0.4], [9.221, 9.691, 3.725], [9.312, 4.679, 2.399], [7.077, 8.17, 2.263], [5.996, 5.321, 2.334], [2.779, 3.943, 6.461], [1.361, 8.51, 1.714], [8.351, 9.972, 7.996], [8.715, 1.637, 1.805], [0.021, 4.265, 8.387]]}}, "run_times": ["melt and quench on the learned potential PET-MAD-S 1.6 (with VASP's single points, to correct its pressure), 6 runs (99 to 101 atoms): 2,404 to 3,872 s each on 16 vCPUs (AMD EPYC, Intel Xeon).", "r²SCAN+rVV10 relaxation in VASP, 6 runs (99 to 101 atoms): 708 to 3,380 s each on 16 vCPUs (AMD EPYC).", "r²SCAN response to a field in VASP, 4 runs (101 atoms): 1,036 to 2,082 s each on 16 vCPUs (AMD EPYC, Intel Xeon).", "r²SCAN+rVV10 force constants in VASP, 4 runs (101 atoms): 1,312 to 2,398 s each on 16 vCPUs (AMD EPYC, Intel Xeon).", "r²SCAN+rVV10 elastic constants in VASP, 6 runs (99 to 101 atoms): 1,374 to 2,716 s each on 16 vCPUs (AMD EPYC, Intel Xeon).", "HSE06 levels in VASP, 4 runs (101 atoms): 216 to 400 s each on 16 vCPUs (AMD EPYC, Intel Xeon).", "r²SCAN optical spectrum in VASP, 4 runs (101 atoms): 1,554 to 2,169 s each on 16 vCPUs (AMD EPYC, Intel Xeon)."]}